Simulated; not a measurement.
{"property": "core-level binding energies and their shifts (XPS)", "surface": "amorphous HfO₂ with 6.7 OH per nm²", "species": "PhSH (benzenethiol), adsorbed whole. Its S is bonded to 1 Hf of the surface.", "structure_from": "r²SCAN+rVV10 in our DFT code relaxed it, after a search with a learned potential. It's the lowest structure found in which the adsorbate stays whole, and its reactions, which may lead lower, weren't searched for. In that functional it lies at -1.06 eV from the clean slab and the free adsorbate.", "series": ["Core levels after adsorption of H2S and the thiols, RSH, on amorphous HfO₂ with 6.7 OH per nm², changing the group R", "Core levels after adsorption of substituted benzenes on amorphous HfO₂ with 6.7 OH per nm², changing the substituent", "Core levels after adsorption of PhSH on hydroxylated amorphous oxides, changing the oxide"], "slab": "The slab was cut from a glass that the learned potential PET-MAD-S 1.6 quenched from the melt, and that r²SCAN+rVV10 relaxed to zero stress. Its lower part is held, and carries three split water molecules. That potential placed the water, and annealed the slab, and r²SCAN+rVV10 then chose among several forms. Here its cell has 63 O, 28 Hf, 20 H, S and 6 C in all, on 1.19 nm², which makes 0.84 of the added species per nm². This is one patch of 1.2 nm² of one glass, whose sites differ from each other and from other patches'.", "definition": "A binding energy is the energy that takes one electron out of that atom's core shell, with the other electrons relaxed and the nuclei held, as in the main line of an X-ray photoelectron spectrum (XPS). It counts from the clean face's vacuum level, with the substrate's own lines held where they are on the clean face, as spectra are aligned in practice. A measured spectrum counts from the sample's Fermi level, and so lies several eV lower, so it's the distances between the lines here, the substrate's included, that compare with one. A shift is this line less the other, so that a positive one is a higher binding energy. Its initial-state part is the change in the depth of the shell's Kohn–Sham level without a hole, and its final-state part is the rest, which is negative where the hole is better screened. Satellites, multiplets and vibrations are left out.", "method": "Plane-wave PAW DFT in VASP 6.6.1, in r²SCAN, HSE06 and PBEsol, all on that one structure, with a cutoff of 450 eV, real-space projectors, Gaussian smearing of 0.05 eV, the Γ point, and the Coulomb kernel cut off across the vacuum. The PAW files are O, Hf_sv_GW, H, S_GW and C. Each energy is the difference of two self-consistent total energies, with and without the hole (ΔSCF). The hole is spherical and has no spin, and the rest of the core is frozen. The runs have no spin. The electron leaves the slab. Our own classical correction turns the thin slab, with a hole in every cell, into a thick solid with one hole. It treats the hole as a charge in a layered dielectric (after Komsa and Pasquarello, Phys. Rev. Lett. 110, 095505, 2013), whose permittivity is the slab's own answer to a field in r²SCAN. With a hole the bands' fillings are held, with few or no empty bands, so VASP's warnings of too few bands and of their order are expected. The energy is minimised until a step gains under 3 meV, or for at most 16 steps (twice, if those still gain over 30), in PBEsol from the ground state's orbitals, and then in each other functional from the last one's. That aims at the state which grows out of the ground state, though where the hole pulls an empty level down, electrons can drift into it. Charges are Bader's, from critic2, and count the hole's own. They're only a rough guide to a shift, since a hole makes its atom's basin swell, and the border between two atoms of one element moves easily. So a species' gain of Bader electrons overstates what the hole draws from the slab, most of all where its atom is bonded to the surface. A bond here is a distance within about 0.4 Å of the sum of two covalent radii.", "scale": "The calculation gives only differences, so each functional is made to match one measured line of each element, which no shift depends on: S 2p3/2 at 170.2 eV in H2S gas (as given by Jolly, 1980); C 1s at 290.84 eV in CH4 gas (as given by Wang and Chong, 2025); Hf 4f7/2 at 14.2 eV from the Fermi level in hafnium (as given by the X-Ray Data Booklet), with HSE06 made to match r²SCAN on HfCl4 gas instead; O 1s at 539.9 eV in H2O gas (as given by Ozaki et al., 2016). ", "known_errors": "Our lab check was on OH, water and small molecules on oxides, half of them on TiO₂. r²SCAN missed 14 measured shifts between two lines of one element in one sample by 0.30 eV on average, or 11% of their mean size (HSE06 by 0.31 eV and PBEsol by 0.29 eV), and by 1.1 at most, and had the right sign in 14 of the 14 of 0.2 eV or more. It missed 4 distances between lines of unlike elements by 0.34 eV on average, or 0.16% (HSE06 by 0.26 eV and PBEsol by 0.53 eV), and by 0.5 at most. That met our own marks. It had no case like this one, with such a species on this sort of substrate, so these values' errors may be larger. A transition metal's own line in a compound is less sure: r²SCAN missed 6 measured shifts of Ti, Cr, Fe and Co between gases by 0.45 eV on average, or 18% (HSE06 by 0.30 eV). The scale of Hf is set in a metallic crystal, and carries over to other materials less well. On such scales r²SCAN's binding energies of gases were off from measurements by -0.1 to +0.1 eV for Sn, -1.2 to -0.3 eV for Ti, -1.1 to -0.3 eV for Cr, +0.3 to +0.4 eV for Fe and +0.2 to +0.9 eV for Co (at most 0.3%), and no other element was tested. A distance between such a line and another element's has that error too, and shifts between like compounds should be surer. On the molecules by which we chose the PAW files, r²SCAN's shifts differed on average from those of all-electron PySCF, whose whole core relaxes, by 0.29 eV for S (6%; 6 molecules; 0.05 eV in the final-state part alone), 0.05 eV for C (1%; 10 molecules; 0.03 eV in the final-state part alone), 0.04 eV for Hf (2%; 3 molecules; 0.25 eV in the final-state part alone) and 0.03 eV for O (2%; 8 molecules; 0.05 eV in the final-state part alone). In tests on a few insulators and semiconductors, a line moved by 0.03 eV on average and 0.16 at most with the holes twice as far apart, at the same coverage (21 holes, in PBEsol); by 0.03 eV on average and 0.10 at most with a thicker slab (9 holes, in PBEsol); by 0.01 eV on average and 0.08 at most with a finer k-mesh (15 holes, in PBEsol); by 0.03 eV on average and 0.13 at most with a cutoff of 600 eV and exact projectors (9 holes, in r²SCAN). Between our thin slabs of one compound, the distance of the substrate's own lines from each other varies by up to about 0.4 eV (0.7 in SrTiO₃). No shift of a surface species from a free molecule was checked against measurements, and such a one also has the error of the face's vacuum level. The lines are for this coverage, and include the field of the species in the other cells. In three PBEsol tests outside metals, a quarter of the coverage moved a line by 0.14 to 0.37 eV, or 14 to 27% of the species' change to the vacuum level. A line also depends on its structure: bonds 0.02 Å shorter moved one molecule's Hf 4f by 0.22 eV.", "substrate": {"about": "Its own lines are of a hole on one atom near the clean slab's middle, which is only 6 Å under its outermost atoms, moved by their initial-state shifts to the mean of that element's atoms there.", "binding_energy_eV": {"Hf 4f7/2": {"r²SCAN": 20.53, "HSE06": 20.5, "PBEsol": 20.19}, "O 1s": {"r²SCAN": 534.35, "HSE06": 534.35, "PBEsol": 534.51}}, "standard_deviation_of_those_atoms'_levels_in_r²SCAN_eV": {"Hf": 0.2, "O": 0.3}, "electronic_permittivity_in_the_slab's_middle_in_r²SCAN": 4.4, "change_of_the_vacuum_level_from_the_clean_face's_in_r²SCAN_eV": -0.18}, "lines": [{"line": "S 2p3/2", "atom": "S1", "which_is": "S in PhSH, bonded to H and C, and to Hf of the surface", "atoms_like_it_with_itself": 1, "bond_lengths_ang": {"H": [1.34], "C": [1.77], "surface Hf": [3.03]}, "height_over_the_clean_face's_outermost_heavy_atom_ang": -0.8, "binding_energy_eV": {"r²SCAN": 168.73, "HSE06": 168.8, "PBEsol": 168.64}, "shifts": [{"from": "free PhSH's S bonded to H and C", "eV": {"r²SCAN": -0.68, "HSE06": -0.63, "PBEsol": -0.79}, "initial-state_part_in_r²SCAN_eV": 0.62, "final-state_part_in_r²SCAN_eV": -1.3}], "in_r²SCAN": {"bader_charge_without_and_with_the_hole_e": [0.06, -0.02], "species'_gain_of_bader_electrons_with_the_hole": 0.15, "correction_for_the_hole's_images_already_included_eV": 2.78}}, {"line": "C 1s", "atom": "C2", "which_is": "C in PhSH, bonded to 2 C and S", "atoms_like_it_with_itself": 1, "bond_lengths_ang": {"C": [1.39, 1.4], "S": [1.77]}, "height_over_the_clean_face's_outermost_heavy_atom_ang": -0.1, "binding_energy_eV": {"r²SCAN": 290.49, "HSE06": 290.58, "PBEsol": 290.49}, "shifts": [{"from": "free PhSH's C bonded to 2 C and S", "eV": {"r²SCAN": -0.66, "HSE06": -0.62, "PBEsol": -0.75}, "initial-state_part_in_r²SCAN_eV": 0.48, "final-state_part_in_r²SCAN_eV": -1.14}], "in_r²SCAN": {"bader_charge_without_and_with_the_hole_e": [-0.28, -1.25], "species'_gain_of_bader_electrons_with_the_hole": 0.14, "correction_for_the_hole's_images_already_included_eV": 2.9}}, {"line": "C 1s", "atom": "C3", "which_is": "C in PhSH, bonded to H and 2 C", "atoms_like_it_with_itself": 5, "bond_lengths_ang": {"H": [1.08], "C": [1.39, 1.39]}, "height_over_the_clean_face's_outermost_heavy_atom_ang": -0.5, "binding_energy_eV": {"r²SCAN": 289.62, "HSE06": 289.7, "PBEsol": 289.59}, "shifts": [{"from": "free PhSH's C bonded to H and 2 C (the mean of 5 such atoms, at 290.27 eV in r²SCAN, which lie from 290.09 to 290.37)", "eV": {"r²SCAN": -0.65, "HSE06": -0.63, "PBEsol": -0.75}, "initial-state_part_in_r²SCAN_eV": 0.53, "final-state_part_in_r²SCAN_eV": -1.18}], "in_r²SCAN": {"bader_charge_without_and_with_the_hole_e": [0.15, -1.22], "species'_gain_of_bader_electrons_with_the_hole": 0.12, "range_of_the_like_atoms'_initial-state_shifts_from_this_one_eV": [-0.12, 0.1], "correction_for_the_hole's_images_already_included_eV": 2.88}}, {"line": "Hf 4f7/2", "atom": "Hf4", "which_is": "surface Hf bonded to 6 O, and to S of the species", "atoms_like_it_with_itself": 1, "bond_lengths_ang": {"O": [1.98, 2.06, 2.09, 2.11, 2.2, 2.26], "species S": [3.03]}, "height_over_the_clean_face's_outermost_heavy_atom_ang": -3.3, "binding_energy_eV": {"r²SCAN": 20.77, "HSE06": 20.76, "PBEsol": 20.41}, "shifts": [{"from": "the substrate's own line", "eV": {"r²SCAN": 0.24, "HSE06": 0.26, "PBEsol": 0.22}, "initial-state_part_in_r²SCAN_eV": 0.22, "final-state_part_in_r²SCAN_eV": 0.02}], "in_r²SCAN": {"bader_charge_without_and_with_the_hole_e": [2.6, 2.73], "correction_for_the_hole's_images_already_included_eV": 2.47}}], "agreement_of_the_functionals": {"shifts_whose_sign_they_agree_on": 4, "shifts_whose_sign_they_disagree_on": 0, "their_mean_span": "0.11 eV, or 20% of the shifts' mean size"}, "clean_face's_top_atoms'_binding_energies_in_r²SCAN_eV": ["Hf bonded to 6 O, 3.3 Å deep: 20.79", "Hf bonded to 7 O, 3.3 Å deep: 20.74"], "structure": {"about": "In Å, with z along the outward normal. The atoms with lines are numbered, and the rest of the species and the slab's nearest atoms follow.", "cell_ang": [[11.045, 0.0, 0.0], [-0.301, 10.819, 0.0], [0.0, 0.0, 25.0]], "atoms": ["S1 0.00 0.00 0.00", "C2 -0.50 1.53 0.72", "C3 0.06 2.75 0.32", "Hf4 -1.33 -1.05 -2.51", "C -0.36 3.93 0.92", "C -1.32 3.92 1.92", "C -1.87 2.70 2.32", "C -1.46 1.51 1.73", "H 1.13 0.44 -0.59", "H 0.83 2.77 -0.44", "H 0.08 4.87 0.59", "H -1.64 4.84 2.38", "H -2.61 2.67 3.11", "H -1.87 0.56 2.06", "O -2.27 -1.55 -4.18", "O -0.40 0.52 -3.46", "O 0.70 -1.51 -2.34", "O -2.80 -1.35 -1.02", "O -2.68 0.68 -2.59", "O -1.01 -3.26 -2.85", "H -3.47 1.74 0.52", "H -3.29 -6.80 1.21", "O 2.53 3.85 -1.88", "H -2.91 -2.28 -0.76", "H -7.55 2.95 -0.06", "O 0.21 5.63 -2.07", "Hf 0.97 3.96 -3.14", "O 3.33 0.04 -2.61", "O -0.97 3.50 -2.91", "H -2.89 -4.91 -0.15", "O -4.05 -6.42 0.75", "Hf 1.53 -0.14 -3.73", "O 1.71 1.96 -3.48", "O -4.18 1.65 -0.12", "Hf -1.58 -3.31 -4.95", "Hf -4.34 0.15 -1.62", "O -6.89 2.38 -0.47", "O -2.30 -4.39 -0.72"]}, "run_times": ["the ground state of a slab in VASP, in PBEsol and then r²SCAN and then HSE06, with its answer to a field (118 atoms): 1,881 s on 16 vCPUs (AMD EPYC).", "a core hole of a slab in VASP, in PBEsol and then r²SCAN and then HSE06, 4 runs (118 atoms): 1,034 to 1,955 s each on 16 vCPUs (AMD EPYC, Intel Xeon)."]}